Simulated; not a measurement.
{"formula": "Pb2SmAl3O8", "space_group": "Pn-3m", "property": "band gap", "method": {"name": "HSE06, without phonons or spin–orbit coupling, but for the values that name the coupling", "program": "Our DFT code (and our DFT code for the ground state's spin–orbit coupling)", "known_error": "In our tests on 56 compounds of Tl, Pb or Bi, HSE06 without spin–orbit coupling missed the measured gap by 0.5 eV on average, and was usually too wide."}, "notes": ["HSE06's band edges were sought on its k-mesh, at points where the ground state's bands lie at or near their edges, and where its own levels pointed to a narrower gap. So a place that symmetry doesn't fix is usually taken from those bands, and is only rough.", "Real 4f levels can lie within the gap, and absorb light below it.", "In our tests on 16 gaps under 4 eV, HSE06 with the coupling was 0.2 eV narrower than measured on average, and it can be 1 eV narrower in an ionic crystal.", "Coordinates of k are in the reciprocal axes of the conventional cell.", "The remaining notes are on the crystal's structure and ground state.", "Sm is calculated as trivalent, with its 4f electrons held in the core, so their moment and levels are left out. Its PAW file is pslibrary's, regenerated with an added f projector that was set by agreement with VASP.", "Sm's empty 4f level may really lie below the conduction band, and narrow the gap."], "structure": {"origin_choice": 2, "cell": {"a": 9.506}, "sites": [["Pb", "8e", 0.3832, 0.3832, 0.3832], ["Sm", "4b", 0, 0, 0], ["Al", "12f", 0.5, 0.25, 0.75], ["O", "8e", 0.1404, 0.1404, 0.1404], ["O", "24k", 0.0928, 0.0928, 0.7642]], "relaxed_in": "r²SCAN", "starting_structure": "a measured one from the Crystallography Open Database"}, "values": {"band_gap_eV": 4.07, "gap_type": "indirect", "valence_top_at": "Γ", "conduction_bottom_at": "R", "least_direct_gap_eV": 4.38, "least_direct_gap_at": "near k = (0.49, 0.42, 0.39)", "band_gap_with_spin_orbit_eV": 3.55, "least_direct_gap_with_spin_orbit_eV": 3.85}, "ground_state": {"method": "r²SCAN", "program": "Our DFT code, and our DFT code for spin–orbit coupling", "energy_above_hull_meV_per_atom": 18, "band_gap_eV": 3.37, "band_gap_with_spin_orbit_eV": 2.85, "magnetic_order_without_4f_moments": "none"}, "notes_on_the_results": {"notes": ["The gap with spin–orbit coupling is HSE06's, less the 0.52 eV that the coupling takes from the gap in r²SCAN on this structure. That is only an estimate. The least direct gap with it is estimated in the same way. HSE06 itself wasn't run with the coupling, which the build that ran it can't add with 4f electrons in the core.", "The remaining notes are on the crystal's structure and ground state.", "The earlier builds can't add it with PAW files that hold 4f electrons in the core. The two runs' gaps are 2.85 eV with the coupling and 3.37 eV without it, and the gap that is given adds that change to the ground state's own."]}, "run_times": {"this_property": ["Our DFT code, HSE06 single point with band energies (56 atoms, 2×2×2 k-mesh, bands at 1 k-point): 2.7 min on 32 vCPUs (AMD EPYC)."]}}